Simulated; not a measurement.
{"molecule": "GeCl3(dmae)", "what": "The cross section and rate for the ionisation of trichloro(2-dimethylaminoethoxy)germane by electrons, with its polarisability, in the gas", "formula": "C4H10Cl3GeNO", "ligands": {"dmae": "2-dimethylaminoethoxo"}, "about": "Each species is calculated as one molecule in vacuum, in its lowest form found. Molecules are chosen to fill series, and some have never been made.", "series": ["The ions of MCl3(dmae), in the gas", "The ions of GeCl3X, in the gas"], "method": {"structure": "The lowest form found of the neutral, a singlet, from starts that the learned potential OrbMol-v2 proposed. It was relaxed in ωB97X-D3(BJ), in PySCF.", "cross_section": "The binary-encounter-Bethe (BEB) model of Kim and Rudd (Phys. Rev. A 50, 3954), a formula with no fitted constant, on the binding and kinetic energies of Hartree–Fock orbitals from PySCF 2.15.1. Those are in def2-TZVP. The level with the largest share (88%) of the orbital that ωB97X-D3(BJ)'s ion lacks is moved to ωB97M-V's vertical ionisation energy, as is any that lies above that, and the others keep Hartree–Fock's energies, which are often too deep. The rates depend strongly on those levels, so they're rougher than the peak. It's the total over all the ions that a collision gives, but leaves out excitation followed by autoionisation. Orbitals of like energies are listed together. Atoms beyond Ne have that basis uncontracted, and SBKJC core potentials, after Huo and Kim (Chem. Phys. Lett. 319, 576). Ionisation from those cores is left out.", "on_G₀W₀'s_levels": "The same sum, on ωB97X-D3(BJ)'s orbitals in that basis, with their binding energies from PySCF's G₀W₀ (density-fitted, by analytic continuation), and with no level moved. Each estimates a band of the photoelectron spectrum, without spin–orbit coupling, though beyond about 20 eV a real band often breaks up into satellites. Levels that DFT puts deeper than 40 eV only keep DFT's energies, and are marked so. A level's make-up is Löwdin's, in the free atoms' orbitals.", "dipole_and_polarisability": "ωB97M-V without its VV10 term, in PySCF, with all electrons in x2c-TZVPPall and diffuse functions. The polarisability is the electronic part alone, from the dipole in small static fields."}, "checks_against_measurements": ["On 13 measured peak cross sections of main-group molecules (etchants, CO2 and halides of Si, Ga, Ge and Sn), BEB on Hartree–Fock's levels is off by a mean of 1.54 Å² (20.6%), and it misses the limits that were set beforehand (20% in values, 50% in their differences, and 85% of those with the right sign). Its mean signed error is -9.8%, and its largest is 3.71 Å². Its differences between related molecules are 38% off, and 10 of the 11 that are clearly not zero have the right sign. On those 13, BEB on G₀W₀'s levels is off by 22.7%, and misses the limits too. On 7 more (alcohols, oxides of nitrogen and C2H2), which are too few to judge, the two are off by 12.5% and 20.6%, or 16.1% and 19.5% with a rough value for SiMe4.", "The rates, and the cross sections away from the peak, aren't checked.", "On 240 measured photoelectron bands up to 20 eV, of 50 small closed-shell molecules with no metal (matched in order), G₀W₀ is off by a mean of 0.24 eV (1.6%) and at most 1.0 eV, which passes the limit of 3% that was set beforehand. On 58 measured first bands of closed shells, many with heavy atoms, G₀W₀ is off by a mean of 0.15 eV (1.3%) and at most 0.5 eV, which passes the limit of 3% that was set beforehand. Radicals' aren't checked.", "On 16 measured polarisabilities (of hydrides, halides, three metallocenes and OsO4), ωB97M-V is off by a mean of 0.31 Å³ (3.6%), which passes the limit of 6% that was set beforehand, as do its trends. It had no case like this one, so this counts as unchecked."], "vertical_ionisation_energy_eV": {"ωB97M-V": 10.26, "PBE0-D3(BJ)": 9.82, "r²SCAN-D4": 9.45, "B2GP-PLYP-D3(BJ)": 10.26}, "Hartree–Fock_orbitals_[binding_eV,kinetic_eV,electrons]": [[11.5, 25.2, 4], [11.7, 40.1, 2, "moved to the ionisation energy"], [12.2, 34.6, 2], [12.4, 26.1, 2], [12.7, 34.7, 4], [12.9, 28.4, 2], [13.5, 35.1, 2], [14.1, 25.3, 2], [14.5, 28.0, 2], [15.0, 34.9, 4], [15.3, 32.4, 2], [16.1, 28.0, 2], [16.3, 35.1, 2], [16.7, 36.6, 2], [17.8, 31.0, 4], [19.1, 30.7, 4], [20.2, 29.2, 2], [22.6, 39.4, 2], [24.9, 38.8, 2], [27.0, 36.7, 2], [28.2, 37.7, 2], [28.5, 17.7, 2], [29.4, 14.8, 2], [30.2, 13.4, 2], [35.0, 49.7, 2], [37.2, 64.3, 2], [307.2, 436.0, 8], [425.4, 601.9, 2], [559.7, 794.4, 2]], "BEB_cross_section_Å²": {"12 eV": 0.307, "15 eV": 2.41, "20 eV": 7.64, "30 eV": 15.8, "50 eV": 23.0, "70 eV": 24.7, "100 eV": 24.2, "200 eV": 19.3, "500 eV": 11.3, "1000 eV": 6.87}, "its_peak": {"eV": 77, "Å²": 24.8}, "BEB_rate_coefficient_for_Maxwellian_electrons_m³_per_s": {"kT = 2 eV": {"value": 3.5e-16, "with_the_methods'_highest_and_lowest_ionisation_energies": [3.5e-16, 4.1e-16]}, "kT = 3 eV": {"value": 3.5e-15, "with_the_methods'_highest_and_lowest_ionisation_energies": [3.5e-15, 3.8e-15]}, "kT = 5 eV": {"value": 2.7e-14, "with_the_methods'_highest_and_lowest_ionisation_energies": [2.7e-14, 2.8e-14]}, "kT = 10 eV": {"value": 1.5e-13, "with_the_methods'_highest_and_lowest_ionisation_energies": [1.5e-13, 1.6e-13]}}, "on_G₀W₀'s_levels": {"G₀W₀_levels_[binding_eV,kinetic_eV,electrons,make-up]": [[10.7, 27.0, 4, "94% Cl 3p"], [10.7, 44.5, 2, "41% N 2p, 22% Cl 3p"], [11.0, 45.1, 2, "41% O 2p, 31% Cl 3p"], [11.6, 28.1, 4, "88% Cl 3p"], [11.6, 40.8, 2, "43% Cl 3p, 35% O 2p"], [11.9, 23.8, 2, "94% Cl 3p"], [12.3, 31.8, 2, "63% Cl 3p"], [13.1, 25.3, 2, "53% Cl 3p"], [13.6, 30.9, 2, "32% Cl 3p, 31% C 2p"], [13.9, 36.4, 2, "39% C 2p, 20% H 1s"], [14.1, 31.2, 4, "40% C 2p, 26% H 1s"], [15.1, 28.9, 2, "55% C 2p, 33% H 1s"], [15.2, 35.9, 4, "38% C 2p"], [16.2, 31.3, 2, "46% C 2p, 22% H 1s"], [16.6, 30.3, 2, "42% C 2p"], [17.5, 30.6, 4, "46% C 2p"], [18.2, 28.8, 2, "24% C 2p"], [20.3, 40.5, 2, "29% H 1s, 23% C 2p"], [22.2, 39.5, 2, "32% C 2s, 25% H 1s"], [23.9, 37.8, 2, "46% C 2s, 29% H 1s"], [24.2, 20.0, 2, "71% Cl 3s"], [24.4, 37.0, 2, "36% C 2s"], [24.7, 15.0, 2, "84% Cl 3s"], [25.5, 13.5, 2, "73% Cl 3s"], [29.8, 53.0, 2, "37% N 2s, 20% C 2s"], [31.3, 61.1, 2, "49% O 2s"], [281.2, 435.5, 8, "99% C 1s", "DFT's"], [394.2, 601.4, 2, "100% N 1s", "DFT's"], [523.3, 793.8, 2, "100% O 1s", "DFT's"]], "BEB_cross_section_Å²": {"12 eV": 0.669, "15 eV": 3.72, "20 eV": 10.0, "30 eV": 19.3, "50 eV": 26.9, "70 eV": 28.4, "100 eV": 27.5, "200 eV": 21.6, "500 eV": 12.6, "1000 eV": 7.6}, "its_peak": {"eV": 73, "Å²": 28.4}, "BEB_rate_coefficient_for_Maxwellian_electrons_m³_per_s": {"kT = 2 eV": 5.3e-16, "kT = 3 eV": 5e-15, "kT = 5 eV": 3.5e-14, "kT = 10 eV": 1.9e-13}, "agreement": "Its first level, at 10.60 eV, is 3% above ωB97M-V's vertical ionisation energy. Its peak is 15% above that on Hartree–Fock's levels, and its rate at kT = 3 eV is 43% above theirs."}, "in_ωB97M-V": {"dipole_moment_D": 7.17, "mean_polarisability_Å³": 19.4}, "atoms_in_ωB97X-D3(BJ)_Å": "Ge 0.000 0.000 0.000; Cl 1.262 1.695 -0.420; Cl -0.426 0.387 2.090; Cl 1.151 -1.798 0.343; O -1.704 0.173 -0.477; C -2.087 0.343 -1.823; C -0.859 0.395 -2.728; N 0.109 -0.579 -2.206; C -0.393 -1.956 -2.387; C 1.425 -0.448 -2.849; H -2.659 1.281 -1.919; H -2.756 -0.485 -2.113; H -0.388 1.387 -2.681; H -1.121 0.180 -3.779; H 0.390 -2.667 -2.105; H -1.265 -2.134 -1.745; H -0.675 -2.119 -3.442; H 1.368 -0.766 -3.904; H 2.148 -1.081 -2.316; H 1.761 0.593 -2.799", "run_times": ["ωB97X-D3(BJ) relaxations of a neutral species, with its vibrations, and its single points in four functionals and with spin–orbit coupling, and its ions at that structure, its Hartree–Fock orbitals and its dipole in small fields, in PySCF (20 atoms): 896 s on 16 vCPUs (AMD EPYC).", "ωB97X-D3(BJ) single points of a neutral and its cation, with the neutral's Hartree–Fock orbitals and G0W0 levels, in PySCF (20 atoms): 445 s on 16 vCPUs (Intel Xeon)."]}